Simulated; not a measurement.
{"material": "amorphous As₂₈Te₆₅Se₇", "nominal_atomic_percent": {"As": 28.0, "Se": 7.0, "Te": 65.0}, "how_its_cells_were_made": "A learned potential (a NEP) cooled 6 melts of about 100 atoms (starting temperature 1200 K) at 0.7 K/ps, under 0.3 GPa, and another, PET-MAD, annealed them. VASP, in r²SCAN+rVV10 without spin, then relaxed each glass's atoms and volume at 0 K. The melts were cooled under a load, which was chosen to bring six trial glasses near their measured densities. So fast a quench leaves more disorder than a real glass has, and the composition may really crystallise or unmix.", "cell": "Number 6 of 6. One cell's values scatter about the glass's.", "atoms_in_the_cell": {"As": 28, "Se": 7, "Te": 65}, "structure": {"method": "A learned potential's quench, last relaxed in r²SCAN+rVV10 by our DFT code.", "cubic_cell_side_angstrom": 15.016, "positions_angstrom": {"As": [[5.12, 11.28, 15.0], [11.61, 2.72, 13.28], [3.52, 13.27, 3.04], [2.14, 4.75, 3.93], [3.34, 13.31, 5.49], [2.23, 3.38, 11.23], [2.5, 6.78, 14.77], [10.82, 11.47, 6.97], [9.74, 9.8, 2.32], [9.56, 14.36, 5.0], [8.83, 9.22, 0.04], [12.42, 0.03, 2.22], [12.16, 3.69, 7.75], [12.78, 7.23, 10.11], [7.61, 0.47, 11.73], [5.25, 4.35, 1.84], [3.66, 4.54, 8.22], [11.58, 8.16, 2.63], [14.31, 14.57, 10.88], [14.82, 8.66, 12.73], [5.01, 10.28, 6.11], [9.03, 14.5, 1.02], [12.39, 8.27, 12.39], [2.35, 8.55, 2.89], [13.67, 14.87, 0.06], [0.6, 2.38, 12.88], [5.07, 7.74, 9.03], [2.96, 9.98, 12.14]], "Se": [[10.61, 1.32, 1.22], [5.33, 10.29, 11.92], [6.32, 13.46, 12.05], [0.96, 15.01, 12.53], [1.76, 10.08, 4.66], [8.14, 11.41, 14.56], [3.06, 6.89, 8.09]], "Te": [[13.75, 9.35, 1.67], [6.42, 8.19, 6.78], [5.38, 14.22, 8.66], [5.94, 2.04, 10.36], [12.72, 4.23, 3.17], [0.16, 7.12, 2.66], [0.15, 0.91, 8.73], [6.11, 7.93, 12.81], [5.21, 11.33, 2.65], [6.01, 11.46, 8.29], [5.43, 1.77, 1.4], [9.65, 7.38, 9.8], [12.98, 9.09, 8.32], [8.33, 2.77, 4.38], [11.18, 6.71, 0.47], [1.17, 11.95, 2.97], [7.62, 14.85, 3.24], [11.23, 14.45, 10.5], [7.24, 5.02, 0.14], [12.38, 1.95, 5.76], [6.09, 5.31, 9.36], [1.12, 14.8, 1.13], [14.83, 6.34, 7.06], [2.73, 12.37, 10.95], [2.68, 1.32, 9.67], [5.44, 4.11, 6.35], [13.93, 12.27, 14.62], [8.54, 14.22, 9.53], [10.27, 8.87, 7.19], [10.86, 12.87, 2.22], [8.52, 12.12, 5.85], [8.6, 1.17, 6.68], [0.37, 8.17, 10.18], [14.29, 13.25, 5.31], [9.07, 5.25, 5.73], [1.23, 4.08, 6.37], [13.95, 3.07, 0.91], [2.59, 10.39, 14.71], [10.2, 4.67, 2.02], [0.21, 6.19, 13.63], [5.5, 14.77, 5.96], [12.51, 14.51, 7.2], [6.63, 7.95, 1.17], [4.42, 2.82, 12.66], [4.76, 13.76, 14.12], [3.88, 2.79, 4.38], [3.71, 6.71, 12.4], [13.48, 2.92, 11.42], [0.06, 12.07, 10.31], [9.54, 4.24, 8.27], [9.42, 5.96, 12.41], [10.97, 0.12, 13.18], [12.24, 5.73, 6.11], [9.65, 3.34, 11.63], [11.18, 11.67, 14.49], [7.47, 2.11, 14.51], [1.5, 0.18, 5.46], [3.72, 6.8, 4.32], [9.11, 9.75, 11.19], [2.96, 4.23, 0.41], [12.33, 10.85, 4.96], [11.73, 10.71, 11.6], [8.04, 8.25, 3.6], [0.56, 1.73, 2.99], [3.39, 10.55, 8.23]]}}, "density": {"method": "The volume that VASP's r²SCAN+rVV10 gave after the learned potential's quench.", "known_error": "It was about 4% under the measured density in 32 chalcogenide glasses and films.", "g_per_cm3": 5.37}, "thermal_conductivity": {"method": "Calculated by the harmonic theory of Allen and Feldman, in r²SCAN+rVV10 without spin, by our plane-wave PAW DFT code. That relaxed the cell's atoms again at its volume, to 0.003 eV/Å, and found its force constants by perturbation theory, at 300 eV and Γ. They were interpolated to 4×4×4 wavevectors, with the long-ranged forces of the Born charges. A mode's diffusivity sums its couplings to the others by the heat flux, and we gave that sum's delta function a Gaussian's standard deviation of 0.28 meV, which is four spacings of the lower half of the modes. The modes have Bose–Einstein statistics, and the structure is frozen at every temperature. Anharmonicity, the long free paths of sound waves, any electrons' heat and a film's interfaces are left out.", "known_error": "It usually reads low, and it failed its check on changes. For about 35 chalcogenide glasses and films at room temperature, it gave a median of about 0.75 of the measured value, and 0.6 to 1.15 for eight in ten. Most bulk selenides read about 0.7, as did Ge₂Sb₂Te₅, the best-measured film, while one laboratory's films and two Te-rich glasses mostly read high. It followed the changes among bulk Ge–Ga–Se glasses, but among like tellurides it did worse than assuming none. Other temperatures are unchecked, and many such glasses soften or crystallise below 600 K.", "at_300_k_w_per_m_k": 0.133, "along_x_y_and_z_at_300_k_w_per_m_k": [0.143, 0.139, 0.119], "by_temperature_w_per_m_k": {"100 K": 0.127, "150 K": 0.131, "200 K": 0.132, "250 K": 0.133, "300 K": 0.133, "400 K": 0.134, "500 K": 0.134, "600 K": 0.134}}, "dielectric_response": {"method": "Perturbation theory in r²SCAN+rVV10 by our DFT code, on one shifted k-point, with the ions' part from the harmonic modes at Γ. One soft mode can dominate that part in a cell.", "known_error": "These weren't checked against measurements, and defect levels in a quenched cell's gap can inflate them. In 99 chalcogenide cells the electronic constant was a median 6% above that of a method in VASP, and the static one 9%. In this cell, the program warned that the k-points may be too few for this response.", "electronic_dielectric_constant": 17.1, "static_dielectric_constant": 32.4, "mean_born_charges_e": {"As": 1.3, "Se": -1.43, "Te": -0.41}}, "run_times": ["r²SCAN+rVV10 relaxation, perturbation theory with a field and Allen–Feldman sums in our DFT code (100 atoms): 3,943 s on 16 vCPUs (AMD EPYC)."]}